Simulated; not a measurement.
{"film": "silicon-rich hydrogenated amorphous silicon nitride (SiN:H) with 13% H", "guest": "Co", "charge": "0", "method": "Plane-wave PAW DFT in our DFT code, at Γ, in fixed periodic cells with one added atom of the guest. Many starts were proposed by a learned potential, and r²SCAN found every structure here, with a cutoff of 330 eV, coarse grids and a held total spin. Energies are single points at those structures, with a free spin and the program's search for lower electronic states, in r²SCAN, r²SCAN+rVV10 and PBEsol at 570 eV, and in HSE06 and DD-PBE0 at 510 eV. (The cutoffs are smooth, and the program's warnings quote their upper ends, 10% higher.) Another method may prefer another site, spin or path than r²SCAN's. DD-PBE0 is PBE0 with 1/ε∞ of exact exchange, here 0.25. A full shell with a wide gap was tested for a magnetic state only in r²SCAN. There is no spin–orbit coupling, and no thermal or zero-point term. A cell's highest filled and lowest empty Kohn–Sham levels are given where they lie at the guest, shifted for its images, which can put them outside the gap.", "cells": "The film is modelled by 5 periodic cells, with no surface, which were chosen from 12 for a low energy and a wide gap. Each was built from chosen groups, with no dangling bond, by Wooten, Winer and Weaire's bond switching on our own rough springs, at a chosen 2.6 g/cm³, so its chemistry is assumed, and a deposited film has more defects. The learned potential PET-MAD-S 1.6 then relaxed each, with or without a brief anneal, and kept whichever of 50 or more local disturbances lowered it, and r²SCAN+rVV10 relaxed it to zero stress. This record uses 2 of them.", "check_against_measurements": "This film and charge haven't been checked. In the method's main check, which it missed, singly charged ions' barriers in SiO₂ and As₂Se₃ were about a quarter too low. Six looser comparisons were from 56% too low to 31% too high, and four disputed or doubtful measurements were missed by factors of 2 to 9.", "known_errors": "Cells' barriers scatter by a median 21% of their mean. A missed chain leaves a barrier too high, and a missed site too low. Searched twice as hard from another seed, 11 barriers under 2.8 eV moved by a mean of 7% (37% at worst). Higher ones are usually too high: 11 moved by a mean of 12% (39% at worst), mostly downwards. The RPA, at r²SCAN's structures, differed from 113 full shells' barriers by a mean of 4%, and VASP's r²SCAN from 14 barriers by 1%. In cells four times as large, 9 barriers at charge +1 moved by a mean of 1.4%, and 3 other saddles weren't found again. Real films have rarer and deeper traps, and other defects, than a few small cells do.", "film_alone": {"atoms_in_a_cell": {"Si": 52, "N": 56, "H": 16}, "density_g_per_cm3": 2.63, "r²SCAN_permittivity_at_Γ_as_a_median_of_three_cells": {"static": 7.06, "optical": 4.07}, "gap_at_Γ_eV": {"r²SCAN": 2.62, "r²SCAN+rVV10": 2.59, "PBEsol": 2.21, "HSE06": 3.29, "DD-PBE0": 4.03}, "flaws_summed_over_these_cells": {"Si with 3 bonds": 2}}, "definitions": "A cell's barrier is the highest top on the lowest chain of hops found that takes the guest from its lowest site to a site at least 10 Å away, and counts from the lowest site. The search, in r²SCAN, pulled the guest from the low sites in many directions, ran elastic bands between some of them, converged the saddles that mattered, and relaxed to both sides of each. The other methods were run only at the first site and r²SCAN's one or two highest tops, so they can miss their own highest. It's that atom's own barrier, with no field and no other defect. The charge is the whole cell's, and the barrier has no correction for its images. The film's strain energy is that of its atoms as they stand, with the guest taken away, over the untouched film. Its lasting change compares the last site with the first, each emptied and relaxed. Two of the film's atoms count as bonded up to 0.33 Å over their covalent radii's sum, unless both are Si, Ge, B or P and they share two or more N, O or C neighbours. A bond is listed as broken or made only if their distance also changes by over 0.5 Å, and a metal's contacts with metals, Si or Ge aren't listed.", "this_charge's_mean_energy_over_the_stablest_at_mid-gap_eV": {"HSE06": 0.05}, "mean_barrier_eV": {"r²SCAN": 2.46, "r²SCAN+rVV10": 2.44, "PBEsol": 2.68, "HSE06": 2.42, "DD-PBE0": 2.42}, "methods_spread_percent_of_r²SCAN's": 11, "methods_agree_on_the_cells'_order": true, "rates": {"about": "log₁₀ of the rate a second of such a move, from each method's mean barrier, with an assumed prefactor of 10¹³ a second, no field, and the film and the charge unchanged. An error of 0.2 eV is 1.5 powers of ten at 400 °C.", "100 °C": {"r²SCAN": -20.2, "r²SCAN+rVV10": -20.0, "PBEsol": -23.2, "HSE06": -19.7, "DD-PBE0": -19.7, "r²SCAN's_slowest_and_fastest_cells": [-24.0, -16.3]}, "400 °C": {"r²SCAN": -5.4, "r²SCAN+rVV10": -5.3, "PBEsol": -7.1, "HSE06": -5.1, "DD-PBE0": -5.1, "r²SCAN's_slowest_and_fastest_cells": [-7.5, -3.3]}}, "by_cell": {"cell 1": {"search": "9 paths that a learned potential proposed, 261 pulls (30 of them drawing together atoms of the film that had lost a bond) and 26 bands met 221 sites and 45 converged saddles, in 17,374 force calls, of which the last 3,924 gained little or nothing.", "barrier_eV": {"r²SCAN": 2.17, "r²SCAN+rVV10": 2.15, "PBEsol": 2.13, "HSE06": 2.41, "DD-PBE0": 2.41}, "r²SCAN": {"lowest_site": {"film's_bonds_changed": {"broken": {"Si–N": 2}, "made": {"Si–N": 1}}, "neighbours_Å": "H 1.89, N 1.99, Si 2.29, N 2.38", "cell's_moment_μB": 3.0, "guest's_Hirshfeld_moment_μB": 2.31, "lowest_empty_level": {"over_the_film's_valence_edge_eV": 1.29, "share_on_the_guest": 0.52}, "film's_strain_energy_eV": 2.41, "atoms_within_3.6_Å_of_the_guest_xyz": "H 1.72 -0.18 -0.76; N -0.64 -0.84 -1.69; H 0.92 1.82 1.04; Si -1.79 -0.11 1.43; N 0.56 -2.31 0.07; Si 2.01 -1.67 -0.66; Si -0.87 -2.40 -1.02; H 2.47 1.55 -1.22; Si -3.10 0.79 -0.27; Si -0.62 -0.26 -3.26; N -2.41 -2.64 -0.13"}, "highest_top": {"distance_from_the_lowest_site_Å": 5.2, "film's_bonds_changed_since_then": "none", "neighbours_Å": "H 1.72, N 2.09, N 2.39, Si 2.69", "cell's_moment_μB": 1.0, "guest's_Hirshfeld_moment_μB": 1.79, "film's_strain_energy_eV": 2.42, "atoms_within_3.6_Å_of_the_guest_xyz": "H 1.25 1.17 -0.15; N -1.35 -0.31 -1.57; Si 2.08 0.27 0.85; N 2.07 -1.19 -0.12; Si 0.58 0.22 2.61; Si -2.49 0.84 -0.93; N -2.74 0.03 0.67; N -0.73 1.39 2.39; N -1.52 2.33 -0.86; Si -1.56 -2.12 -1.37; N 1.38 0.45 -2.63; Si -0.35 0.30 -2.99; Si 2.33 -0.72 -1.79; Si -2.38 1.14 1.97; N -0.78 -2.83 1.80; Si -0.49 -3.46 0.25"}, "hops": [{"top_eV": 2.12, "neighbours_at_the_top_Å": "N 2.02, Si 2.14, Si 2.16, N 2.27, Si 2.27, N 2.32", "next_site_eV": 1.52, "neighbours_there_Å": "N 2.15, N 2.15, Si 2.19, N 2.28, Si 2.39", "guest_moves_Å": 5.1, "film's_largest_move_Å": 0.3, "lesser_sites_passed": 3}, {"top_eV": 2.17, "neighbours_at_the_top_Å": "H 1.72, N 2.09, N 2.39, Si 2.69", "next_site_eV": 1.54, "neighbours_there_Å": "H 1.59, N 2.17, N 2.26, N 2.27, Si 2.54", "guest_moves_Å": 2.4, "film's_largest_move_Å": 0.3}, {"top_eV": 1.81, "top_is": "the highest point of a pull or a band, as no saddle converged", "neighbours_at_the_top_Å": "H 1.57, N 2.31, N 2.31, N 2.49", "next_site_eV": 1.35, "neighbours_there_Å": "H 1.71, H 1.72, N 2.21, N 2.26, Si 2.40, N 2.50", "guest_moves_Å": 2.0, "film's_largest_move_Å": 0.5, "lesser_sites_passed": 3}, {"top_eV": 2.02, "neighbours_at_the_top_Å": "H 1.57, N 2.28, Si 2.42, N 2.50, Si 2.91", "next_site_eV": 0.64, "neighbours_there_Å": "H 1.70, Si 2.29, N 2.40", "guest_moves_Å": 3.4, "film's_largest_move_Å": 1.2, "lesser_sites_passed": 4}, {"top_eV": 1.52, "neighbours_at_the_top_Å": "H 1.93, N 2.22, N 2.28, N 2.34, Si 2.47", "next_site_eV": 0.72, "neighbours_there_Å": "N 1.91, N 2.21, N 2.21, Si 2.42", "guest_moves_Å": 1.9, "film's_largest_move_Å": 2.2, "lesser_sites_passed": 3}, {"top_eV": 1.97, "neighbours_at_the_top_Å": "H 1.62, N 2.07, N 2.24", "next_site_eV": 1.74, "neighbours_there_Å": "H 1.64, N 2.08, N 2.20, Si 2.54, N 2.56", "guest_moves_Å": 3.7, "film's_largest_move_Å": 2.2, "lesser_sites_passed": 5}], "film's_bonds_changed_at_the_end": {"broken": {"Si–H": 1, "Si–N": 1}, "made": {"Si–H": 1, "Si–N": 2}}, "lasting_change_in_the_film_eV": 1.67}}, "cell 2": {"search": "5 paths that a learned potential proposed, 271 pulls (41 of them drawing together atoms of the film that had lost a bond) and 15 bands met 169 sites and 44 converged saddles, in 12,599 force calls, of which the last 4,278 gained little or nothing.", "barrier_eV": {"r²SCAN": 2.74, "r²SCAN+rVV10": 2.73, "PBEsol": 3.24, "HSE06": 2.42, "DD-PBE0": 2.44}, "r²SCAN": {"lowest_site": {"film's_bonds_changed": {"broken": {"Si–Si": 1, "Si–N": 1, "Si–H": 1}, "made": {"N–H": 1}}, "neighbours_Å": "H 1.62, N 2.07, Si 2.13, Si 2.22, Si 2.27, Si 2.39, Si 2.42", "cell's_moment_μB": 1.0, "guest's_Hirshfeld_moment_μB": 0.68, "highest_filled_level": {"over_the_film's_valence_edge_eV": 0.56, "share_on_the_guest": 0.3}, "lowest_empty_level": {"over_the_film's_valence_edge_eV": 2.06, "share_on_the_guest": 0.43}, "film's_strain_energy_eV": 1.61, "atoms_within_3.6_Å_of_the_guest_xyz": "H -1.18 0.21 -1.10; N 1.27 1.22 -1.09; Si 1.48 -1.32 0.77; Si -0.97 -1.28 1.54; Si -0.63 1.64 1.43; Si -2.09 -0.97 -0.49; Si 1.95 1.25 0.60; Si 0.27 -1.98 -1.35; H 0.76 2.11 -1.14; N 0.38 -2.42 1.60; N 1.01 2.31 1.62; H -1.40 2.60 0.58; Si 1.21 0.51 -2.74; N -1.49 -2.36 -1.38; N 0.69 -1.15 -2.82"}, "highest_top": {"distance_from_the_lowest_site_Å": 7.7, "film's_bonds_changed_since_then": {"broken": {"Si–N": 1}, "made": {"Si–Si": 1}}, "neighbours_Å": "N 1.80, N 2.07, Si 2.08, Si 2.21, N 2.25", "cell's_moment_μB": 1.0, "guest's_Hirshfeld_moment_μB": 1.11, "highest_filled_level": {"over_the_film's_valence_edge_eV": 0.65, "share_on_the_guest": 0.69}, "lowest_empty_level": {"over_the_film's_valence_edge_eV": 1.76, "share_on_the_guest": 0.32}, "film's_strain_energy_eV": 2.86, "atoms_within_3.6_Å_of_the_guest_xyz": "N -1.66 -0.06 -0.70; N 0.30 1.56 1.33; Si 0.78 -1.79 0.72; Si 0.77 2.02 -0.46; N 1.95 0.71 -0.85; H -1.75 -0.11 1.68; N -0.21 1.78 -1.89; Si -1.40 0.57 -2.21; Si -1.39 1.24 1.99; Si -2.72 -1.19 -0.15; N 2.53 -1.31 0.96; Si 3.02 0.27 0.43; N 0.57 -3.03 -0.55; H -2.67 -1.56 1.27; N -0.76 -0.65 -3.28; Si 1.75 2.05 2.36"}, "hops": [{"top_eV": 1.42, "neighbours_at_the_top_Å": "H 1.56, H 1.62, Si 2.06, Si 2.25", "next_site_eV": 0.55, "neighbours_there_Å": "H 1.67, H 1.67, N 2.13, Si 2.19, Si 2.30", "guest_moves_Å": 2.7, "film's_largest_move_Å": 1.0, "lesser_sites_passed": 4}, {"top_eV": 1.88, "top_is": "the highest point of a pull or a band, as no saddle converged", "neighbours_at_the_top_Å": "N 2.06, N 2.07, Si 2.21, Si 2.25, N 2.27, Si 2.39, Si 2.40", "next_site_eV": 1.14, "neighbours_there_Å": "N 1.89, N 2.03, Si 2.18, Si 2.19, Si 2.32", "guest_moves_Å": 3.5, "film's_largest_move_Å": 0.7, "lesser_sites_passed": 3}, {"top_eV": 2.24, "neighbours_at_the_top_Å": "N 2.02, N 2.32, N 2.46, Si 2.55, Si 2.60", "next_site_eV": 0.31, "neighbours_there_Å": "N 1.90, Si 2.04, Si 2.30", "guest_moves_Å": 2.6, "film's_largest_move_Å": 0.7, "lesser_sites_passed": 1}, {"top_eV": 2.74, "neighbours_at_the_top_Å": "N 1.80, N 2.07, Si 2.08, Si 2.21, N 2.25", "next_site_eV": 1.71, "neighbours_there_Å": "N 1.88, H 1.91, N 2.04, N 2.19, Si 2.21", "guest_moves_Å": 3.9, "film's_largest_move_Å": 0.8, "lesser_sites_passed": 4}, {"top_eV": 2.37, "neighbours_at_the_top_Å": "H 1.59, N 2.06, Si 2.10, N 2.28, N 2.40", "next_site_eV": 1.46, "neighbours_there_Å": "H 1.48, N 2.07, Si 2.15, N 2.18, N 2.38, Si 2.45", "guest_moves_Å": 2.3, "film's_largest_move_Å": 2.0, "lesser_sites_passed": 1}, {"top_eV": 2.45, "top_is": "the highest point of a pull or a band, as no saddle converged", "neighbours_at_the_top_Å": "H 1.79, N 2.03, Si 2.03, N 2.24, Si 2.35, N 2.48", "next_site_eV": 1.78, "neighbours_there_Å": "N 2.15, Si 2.17, N 2.19, N 2.23, Si 2.24, Si 2.40, Si 2.41, Si 2.44", "guest_moves_Å": 4.6, "film's_largest_move_Å": 1.5, "lesser_sites_passed": 3}], "film's_bonds_changed_at_the_end": {"made": {"Si–Si": 1}}, "lasting_change_in_the_film_eV": 0.0}}}, "doubts": ["Some of these results are doubtful; see the notes after them."], "notes_on_the_results": {"doubts": ["At the highest top in cell 1, in r²SCAN, r²SCAN+rVV10, PBEsol, HSE06 and DD-PBE0, much of the spin lies in the film, away from the guest.", "At the highest top in cell 1, the state in r²SCAN, r²SCAN+rVV10, PBEsol, HSE06 and DD-PBE0 has a moment of about 1 μB, but the structure was found with 3.", "In cell 1 the guest leaves the film damaged, so a lower way probably exists, which may be a collective one."]}, "run_times": ["further relaxations at one charge, in r²SCAN at the searches' cutoff, in our DFT code, 2 runs (125 atoms): 170 to 213 s each on one H100.", "a stretch of the search for hops, in r²SCAN at the searches' cutoff, in our DFT code, 5 runs (125 atoms): 1,181 to 2,060 s each on one H100.", "searches for saddles and their ends with a learned potential, and not DFT, 4 runs (125 atoms): 509 to 722 s each on one shared H100.", "saddles from proposed paths, in r²SCAN at the searches' cutoff, in our DFT code, 2 runs (125 atoms): 245 to 885 s each on one H100.", "bands that could complete a lower chain, in r²SCAN at the searches' cutoff, in our DFT code, 3 runs (125 atoms): 51 to 70 s each on one H100.", "single points in r²SCAN, with the search for lower states, in our DFT code, 8 runs (124 to 125 atoms): 140 to 1,939 s each on 8 vCPUs (AMD EPYC 9755, Intel Xeon, Intel Xeon Platinum 8488C).", "single points in r²SCAN, then r²SCAN+rVV10, then PBEsol, with the search for lower states, in our DFT code, 5 runs (125 atoms): 215 to 392 s each on 8 vCPUs (AMD EPYC, AMD EPYC 9755).", "single points in HSE06, then DD-PBE0, with the search for lower states, in our DFT code, 5 runs (125 atoms): 24 to 42 s each on one H100.", "relaxations of the film with the guest taken out, in r²SCAN at the searches' cutoff, in our DFT code, 2 runs (124 atoms): 158 to 188 s each on 4 vCPUs (AMD EPYC 9755)."]}